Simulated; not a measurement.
{"step": "SiCl2I* → SiCl2* + I*", "face": "HfSi(210)", "about": "Part of a network of reactions for the thermal atomic layer deposition of HfSi on itself. The slab was cut from the crystal at rev-vdW-DF2's lattice (a = 6.878, b = 3.778, c = 5.234 Å), and is 6.0 Å thick, with its lowest 42% of atoms held and Si outermost. In rev-vdW-DF2 it had the lowest surface energy of 39 endings of 9 low-index faces that aren't polar, each in its smallest cell, at chemical potentials midway between those of the film's equilibria with its two neighbouring solids. In rev-vdW-DF2's tests of this slab with Cl, CO and an adatom, a finer k-mesh than the energies' moved an energy of adsorption by up to 0.004 eV (0.2%), a wider cell (where the site was the same) by 0.009 eV (0.5%), and more held layers by 0.07 eV (4.1%), where the percentages are of those energies' mean size.", "method": "Plane-wave PAW DFT in our DFT code. rev-vdW-DF2 made the structures and vibrations, from starts that learned potentials proposed, and r²SCAN+rVV10, optB88-vdW and RPBE are single points on those structures. optB88-vdW is close kin to rev-vdW-DF2, so their agreement shows little, and RPBE has no dispersion, so it binds large fragments too weakly. A star marks what is adsorbed. Each fragment is alone in its cell on a clean face, where a film that grows is crowded and rough. Energies are electronic, with no zero-point energy unless they say so. The slab is Hf24Si24, with its lowest 20 atoms held, in a cell of 1.07 nm² by 22.5 Å, with a dipole correction. Its k-mesh is 2×2 shifted for structures and 3×3 for energies, which are extrapolated from a Gaussian smearing of 0.2 eV. Each energy had a search for lower electronic states. rev-vdW-DF2's also tested for a magnet, and the other methods have spin only where it found one. Wavenumbers are with the slab held still, so by the reduced mass the stretch of a bond to one of its atoms is too low, by up to about half where that atom is much the lighter. Reactants and products are each at their lowest found, and apart, from runs that aren't among those timed here. Atoms count as bonded within 1.22 times the sum of their covalent radii plus 0.1 Å, and hollows of different stacking aren't told apart.", "search": "The learned potential PET-MAD began 18 scans and 40 guesses with the bonds half made, and refined the lowest, which it also tried at 24 other places. Another learned potential climbed from 32 copies of the lowest tops. DFT tried 2 of the lowest paths, and a lower one may exist. Moves between sites and conformers are taken to be faster than the step. One calculator jumped between all these structures, which is the likely cause of any warning on its trajectory's energy.", "known_errors": ["Against 15 barriers of small molecules on Ru, Rh, Ir and NiAl, derived from measurements (three are those of functionals that match molecular beams, one of them RPBE), the mean absolute error was 0.41 eV (46% of the mean size) in rev-vdW-DF2, 0.50 (55%) in r²SCAN+rVV10, 0.35 (39%) in optB88-vdW and 0.16 (18%) in RPBE. On average rev-vdW-DF2 put the 7 from the gas 0.56 eV (77%) too low, the 5 splittings on the surface 0.29 eV (31%) too low and the 3 recombinations 0.28 eV (22%) too high. In rev-vdW-DF2, 29 differences between them of over 0.2 eV (0.87 on average) were 58% off, and 86% had the right sign. So rev-vdW-DF2 missed our pass mark (0.2 eV and 25%, with differences under 50% off and 85% right in sign). RPBE met it. Trends between faces are barely tested. No measured case had a halogen, a precursor or a large ligand, or was on Mo or a silicide.", "A random 162 steps were searched again on PET-MAD alone, about three times as hard and from another seed. In rev-vdW-DF2 its top was over 0.1 eV lower (about 14% of a typical barrier) in 24, and that much higher in 11. Only 10 of the lower ones were converged saddles that lead to the products, and those were at most 0.5 eV lower.", "As a test of the program alone, VASP made r²SCAN+rVV10 single points on the same structures for 1099 steps of smaller fragments without spin. Its barriers differed from our DFT code's by a mean 0.004 eV (0.6% of their mean size), and by at most 0.03."], "outcome": "The top is a saddle that was converged on DFT's forces, with a negative curvature along its mode. DFT relaxations from its two sides gave the structures before and after it. Those could stop at 0.05 eV/Å, so either may be a shelf and no true minimum.", "top_above_the_reactants_eV": {"rev-vdW-DF2": 0.09, "r²SCAN+rVV10": 0.08, "optB88-vdW": 0.08, "RPBE": 0.07, "range": "0.02 eV, of values near zero (0.01 eV without RPBE)"}, "reaction_energy_eV": {"rev-vdW-DF2": -0.22, "r²SCAN+rVV10": -0.19, "optB88-vdW": -0.22, "RPBE": -0.14, "range": "0.08 eV, 42% of their mean size (0.03 eV without RPBE)", "signs": "agree"}, "rates": {"about": "By transition-state theory, at kT/h over the highest in free energy of the top and the two sides, with no tunnelling, diffusion or count of equivalent paths. Where two fragments meet, a constant is per site, and is to be multiplied by both coverages. The adsorbate's atoms vibrate harmonically on a rigid slab, with imaginary modes and those under 50 cm⁻¹ raised to that, which understates the entropy of what is loosely bound.", "°C": [200, 300, 400], "forward": {"rev-vdW-DF2_zero_point_change_to_the_top_eV": -0.01, "rev-vdW-DF2_prefactor_over_the_top_at_300_°C_per_s": "3.1e+12", "log10_rate_constant_per_s": {"rev-vdW-DF2": [11.6, 11.8, 11.9], "r²SCAN+rVV10": [11.7, 11.8, 11.9], "optB88-vdW": [11.7, 11.9, 12.0], "RPBE": [11.8, 11.9, 12.0], "range": [0.2, 0.1, 0.1], "range_without_RPBE": [0.1, 0.1, 0.1]}}, "backward": {"rev-vdW-DF2_zero_point_change_to_the_top_eV": 0.0, "rev-vdW-DF2_prefactor_over_the_top_at_300_°C_per_s": "3.1e+12", "log10_rate_constant_per_s": {"rev-vdW-DF2": [9.2, 9.8, 10.2], "r²SCAN+rVV10": [9.5, 10.0, 10.4], "optB88-vdW": [9.3, 9.9, 10.3], "RPBE": [10.2, 10.6, 10.9], "range": [1.0, 0.8, 0.7], "range_without_RPBE": [0.3, 0.2, 0.2]}}}, "in_rev-vdW-DF2": {"apart": {"SiCl2I*": "Cl to 1 Hf; Si to 1 Hf; I to 1 Hf", "SiCl2*": "Cl to 1 Hf (×2); Si to 3 Hf and 1 Si", "I*": "I to 1 Hf"}, "along_the_path": {"before": {"eV_against_the_top_on_the_structures_mesh": -0.07, "parting_Si2–I4_Å": 2.74, "bonded": "Si to 1 Hf; Cl to 1 Hf; I to 1 Hf"}, "top": {"eV_against_the_top_on_the_structures_mesh": 0.0, "parting_Si2–I4_Å": 3.3, "bonded": "Si to 2 Hf and 1 Si; Cl to 1 Hf; I to 1 Hf"}, "after": {"eV_against_the_top_on_the_structures_mesh": -0.06, "parting_Si2–I4_Å": 4.08, "bonded": "Si to 2 Hf and 1 Si; Cl to 1 Hf; I to 1 Hf"}}, "at_the_top": {"bonds_to_the_slab_Å": {"Si2–Hf(s)": [2.58, 3.34], "Si2–Si(s)": [2.78], "Cl3–Hf(s)": [2.66], "I4–Hf(s)": [2.83]}, "own_bonds_Å": {"Cl1–Si2": 2.09, "Si2–Cl3": 2.26}, "bader_charge_e": -0.89, "bader_charges_e": {"Cl1": -0.73, "Si2": 1.04, "Cl3": -0.7, "I4": -0.49}, "work_function_eV": {"clean": 4.4, "with_it": 5.0}, "d_band_centre_of_the_bonded_atoms_when_clean_eV": 1.4, "largest_move_of_a_slab_atom_Å": 0.24, "wavenumbers_cm-1": "62i 33 34 58 80 105 120 136 182 201 333 501", "structure_Å": "Cl1 0.00 0.00 3.34; Si2 -1.13 -0.43 1.64; Cl3 -1.94 -2.44 2.27; I4 -3.99 0.93 2.56; Hf(s) -1.12 0.19 -0.87; Hf(s) -1.77 -3.07 -0.30; Si(s) 0.60 -1.82 -0.05; Hf(s) -4.14 1.53 -0.20"}}, "run_times": ["a search for a fragment's poses with the learned potential PET-MAD (52 atoms): 369 s on 16 vCPUs (Intel Xeon).", "a search for a step's saddles with the learned potential PET-MAD (52 atoms): 552 s on 16 vCPUs (AMD EPYC).", "rev-vdW-DF2 search for a saddle and its ends in our DFT code, with the learned potential PET-MAD choosing the steps (52 atoms): 361 s on 16 vCPUs (Intel Xeon).", "rev-vdW-DF2 relaxation of a slab in our DFT code (48 atoms): 69 s on 16 vCPUs (Intel Xeon).", "rev-vdW-DF2 single point on a slab in our DFT code, with a search for lower electronic states, 3 runs (48 to 52 atoms): 25 to 248 s each on 16 vCPUs (AMD EPYC, Intel Xeon).", "r²SCAN+rVV10 single point on a slab in our DFT code, with a search for lower electronic states, 2 runs (48 to 52 atoms): 90 to 110 s each on 16 vCPUs (AMD EPYC).", "optB88-vdW single point on a slab in our DFT code, with a search for lower electronic states, 2 runs (48 to 52 atoms): 50 to 57 s each on 16 vCPUs (AMD EPYC, Intel Xeon).", "RPBE single point on a slab in our DFT code, with a search for lower electronic states, 2 runs (48 to 52 atoms): 23 to 24 s each on 16 vCPUs (AMD EPYC).", "searches for saddles and their ends with a learned potential, and not DFT (52 atoms): 19 s on one shared H100.", "rev-vdW-DF2 force constants of an adsorbate by finite differences in our DFT code (52 atoms): 439 s on 16 vCPUs (Intel Xeon)."]}